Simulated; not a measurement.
{"formula": "AgIO3", "space_group": "Pbca", "property": "an insulator's quasiparticle gap, as photoemission measures it", "method": {"name": "G₀W₀, starting from the crystal as relaxed in r²SCAN+rVV10", "program": "dft", "settings": {"start": "r²SCAN"}, "as_run": ["G₀W₀ from r²SCAN, by the DFT code, on the structure that r²SCAN+rVV10 relaxed in the DFT code, with the screening's full dependence on frequency and without spin–orbit coupling or phonons."], "by_quantity": ["band gap, least direct gap: G₀W₀ from r²SCAN"], "in_general": "One step of many-body perturbation theory corrects a starting functional's band edges for screened exchange and correlation. Excitons, phonons and spin–orbit coupling, which usually lower absorption edges, are left out. Started from r²SCAN it averaged 0.1 eV above 24 simple solids' measured gaps, and started from HSE06 0.3, scattering by 0.2. Those tests extrapolated the basis, where this calculation takes the DFT code's correction for it, and their errors needn't hold where compact d or f levels form a band edge. The DFT code calculates the quasiparticle levels. Our own scripts extrapolate them in k-points, apply the DFT code's correction for the incomplete basis, interpolate the corrections onto the crystal's denser bands, and for heavy atoms may estimate spin–orbit coupling from its effect in r²SCAN."}, "notes": ["G₀W₀ from r²SCAN, by the DFT code, on the structure that r²SCAN+rVV10 relaxed in the DFT code, with the screening's full dependence on frequency and without spin–orbit coupling or phonons."], "caution": "Some of these results are doubtful; see the notes after them.", "values": {"band_gap_by_G₀W₀_from_r²SCAN_in_eV": 4.4, "least_direct_gap_by_G₀W₀_from_r²SCAN_in_eV": 4.45, "excess_of_the_least_direct_gap_over_the_band_gap_by_G₀W₀_from_r²SCAN_in_eV": 0.05}, "structure": {"cell": {"a": 5.367, "b": 7.411, "c": 15.127}, "sites": [["Ag", "8c", 0.2399, 0.1543, 0.2109], ["I", "8c", 0.2243, 0.5969, 0.9189], ["O", "8c", 0.0133, 0.7099, 0.4137], ["O", "8c", 0.0164, 0.5778, 0.0878], ["O", "8c", 0.1719, 0.0968, 0.8037]], "relaxed_in": "r²SCAN+rVV10", "starting_structure": "a calculated one from the Materials Project"}, "notes_on_the_results": {"notes": ["Band gap by G₀W₀: 4.40 eV, indirect, from a point near k = (0, 0.3, 0) to Γ. At their nearest, the two edges' k-points lie 0.25 Å⁻¹ apart. The least direct gap is 4.45 eV, at Γ. Other k-points, in another valley or along a flat band, lie so near an edge in energy that whether the gap is direct is too close to tell. Taken at face value, the valence band is 0.05 eV lower at Γ than at a point near k = (0, 0.3, 0). Here k is in the reciprocal axes of the conventional cell.", "In r²SCAN without rVV10, G₀W₀'s two edge states lie 2.71 eV apart. With bare exact exchange in place of r²SCAN's exchange and correlation they would lie 11.8 eV apart, so screening takes back 7.4 eV. The quasiparticles' weights Z are 0.75 at the top and 0.80 at the bottom.", "Convergence: 18 k-points, with the screening and the empty bands cut off at 100 eV, give an unconverged 3.89 eV between the final edge states. Extrapolating the mesh, from 6 and 18 points, changes that by +0.01 eV. The DFT code's own correction for the incomplete basis, taken from two further runs on that finer mesh, one without it and one with it and with the program's own choice of bands and screening cutoff, changes those states' separation by +0.50 eV. The numerical error is about ±0.25 eV, mostly from the basis. That error's share from the basis isn't measured for this crystal, but is taken as 40% of the correction, and at least 0.25 eV.", "The compact d levels of Ag converge very slowly with the basis in GW, so where they form a band edge, the gap rests on the DFT code's correction for that basis, and may be off by a few tenths of an eV. Spin–orbit coupling narrows r²SCAN's gap by 0.05 eV, and with its effect on each edge G₀W₀ would give about 4.34 eV."], "on_the_method": {"caveats": ["The compact d levels of Ag converge very slowly with the basis in GW, so where they form a band edge, the gap rests on the DFT code's correction for that basis, and may be off by a few tenths of an eV.", "The numerical error is about ±0.25 eV, mostly from the basis. That error's share from the basis isn't measured for this crystal, but is taken as 40% of the correction, and at least 0.25 eV."], "uncertainty_of_the_calculation": {"band gap": "0.25 eV"}}}, "run_times": {"this_calculation": ["G₀W₀@r²SCAN quasiparticle energies with their ground state (40 atoms, 6 k-points, 1,582 bands, 100 eV screening cutoff): 2.7 min on 16 vCPUs (AMD EPYC).", "G₀W₀@r²SCAN quasiparticle energies with their ground state (40 atoms, 18 k-points, 1,582 bands, 100 eV screening cutoff): 4.1 min on 60 vCPUs (AMD EPYC).", "G₀W₀@r²SCAN quasiparticle energies without the basis correction, with their ground state (40 atoms, 18 k-points, 1,582 bands, 100 eV screening cutoff): 3.9 min on 16 vCPUs (Intel Xeon).", "G₀W₀@r²SCAN quasiparticle energies with the basis correction, with their ground state (40 atoms, 18 k-points, 1,026 bands, 100 eV screening cutoff): 3.9 min on 16 vCPUs (Intel Xeon).", "r²SCAN+rVV10 single point with band energies, 2 runs (40 atoms, 18 k-points): 29 s (bands at 2 k-points) and 30 s (bands at 7 k-points) on 16 vCPUs (Intel Xeon).", "r²SCAN single point (40 atoms, 18 k-points): 33 s on 4 vCPUs (AMD EPYC).", "r²SCAN single point (40 atoms, 64 k-points): 38 s on 16 vCPUs (Intel Xeon).", "r²SCAN single point with band energies, 2 runs (40 atoms, 18 k-points): 20 s (bands at 11 k-points) and 56 s (bands at 49 k-points) on 16 vCPUs (AMD EPYC).", "r²SCAN single point with band energies (40 atoms, 18 k-points, bands at 2 k-points): 29 s on 4 vCPUs (AMD EPYC).", "r²SCAN+SOC single point with band energies (40 atoms, 18 k-points, with a search for the band edges over many further k-points): 1.8 min on 16 vCPUs (AMD EPYC).", "Together these used 8.2 vCPU-hours."]}}